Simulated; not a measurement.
{"formula": "MnN2S2", "space_group": "P-1", "property": "electronic permittivity and Born charges", "method": {"name": "HSE06 perturbation theory, with the ions held, on the structure from r²SCAN+rVV10, in its magnetic order", "program": "dft", "known_error": "In our tests of HSE06 on 15 magnetic insulators, beside four in which it gave no value or didn't finish, the electronic permittivity was typically 6% from the measured one, and no crystal's mean error was much over 10%, except in two compounds of Eu, whose values were 20 and 51% too high, but no tested crystal was made of layers or chains."}, "notes": ["The indices and the reflectance, at normal incidence, hold well below the gap and above the vibrations, and the polarisability is by Clausius and Mossotti's relation. A single permittivity is a mean over directions, and the single index and the reflectance follow from the mean electronic permittivity. The principal indices are listed lowest first, and the birefringence is their spread.", "Tensors have x along a and y in the plane of a and b, and a Born tensor is that of the atom at its site's listed position, with a row for each direction of the field. An element's sites are numbered in the structure's order.", "The structure's stability wasn't tested in HSE06.", "The remaining notes are on the crystal's structure and ground state.", "The crystal's structure is within 0.1 Å of space group C2/m.", "Without a U, the gap in r²SCAN+rVV10 of a compound with moments on an open d shell can be several times too narrow.", "r²SCAN+rVV10 can choose the wrong magnetic order, or give one to a crystal that really has none."], "caution": "Some of these results are doubtful; see the notes after them.", "values": {"electronic_permittivity": 7.95, "refractive_index": 2.82, "principal_refractive_indices": [1.707, 3.229, 3.242], "birefringence": 1.535, "reflectance_below_the_gap": 0.227, "electronic_polarisability_Å3_per_formula_unit": 15.5, "electronic_permittivity_tensor": [[10.5, 0, 0.05], [0, 10.4, -0.05], [0.05, -0.05, 2.91]], "born_charges_e": [{"site": "Mn", "mean": 2.96, "tensor": [[4.4, 0.01, 0.01], [0.01, 4.33, -0.22], [0, -0.06, 0.16]]}, {"site": "N1", "mean": -0.01, "tensor": [[-0.02, -0.01, -0.01], [-0.01, 0, 0], [-0.01, -0.01, -0.01]]}, {"site": "N2", "mean": -0.02, "tensor": [[-0.02, -0.01, -0.01], [-0.01, -0.02, -0.01], [-0.01, 0, -0.01]]}, {"site": "S1", "mean": -1.32, "tensor": [[-2.05, 0, 0], [0, -1.84, 0.05], [0.01, 0.03, -0.06]]}, {"site": "S2", "mean": -1.62, "tensor": [[-2.3, 0, 0], [0, -2.46, 0.17], [0.01, 0.04, -0.09]]}]}, "structure": {"cell": {"a": 3.358, "b": 5.767, "c": 9.61, "alpha": 88.12, "beta": 85.89, "gamma": 89.88}, "sites": [["Mn", "2i", 0.25, 0.246, 0.0006], ["N", "2i", 0.1961, 0.2359, 0.4501], ["N", "2i", 0.3038, 0.2654, 0.5528], ["S", "2i", 0.2226, 0.5771, 0.135], ["S", "2i", 0.2782, 0.9231, 0.8601]], "relaxed_in": "r²SCAN+rVV10", "starting_structure": "a calculated one from the Alexandria database"}, "ground_state": {"method": "r²SCAN+rVV10", "program": "dft", "energy_above_hull_meV_per_atom": 17, "magnetic_order": "antiferromagnetic"}, "notes_on_the_results": {"notes": ["Those differ slightly, which adds to the error of any difference between the runs, and can by itself fail a check.", "The field's first k-mesh was too coarse, so HSE06's response is from a finer one.", "Light that passes straight through the layers has indices of 3.228 and 3.241, which differ by 0.013.", "Where the gap without exact exchange is narrow or closed, as it is here, HSE06's electronic permittivity can be far off.", "The remaining notes are on the crystal's structure and ground state.", "The crystal's relaxation began in space group C2/m with 5 atoms in the primitive cell, and didn't keep that symmetry.", "A non-collinear magnetic order, of which none was calculated, is likely to be lower."]}, "run_times": {"this_property": ["HSE06 single point (20 atoms, 24 k-points, spin-polarised): 28 s on 16 vCPUs (AMD EPYC).", "HSE06 DFPT permittivity and Born charges with their ground state (20 atoms, 24 k-points, spin-polarised): 47 min on 32 vCPUs (Intel Xeon).", "PBEsol+U single point, 12 runs (20 atoms, spin-polarised): from 9 s (20 k-points, light settings) to 22 s (24 k-points) on 4 vCPUs, summing to 3.0 min.", "PBEsol+U single point (20 atoms, 108 k-points, spin-polarised): 8 s on 16 vCPUs (AMD EPYC).", "PBEsol+U search for the lowest filling of the orbitals, 2 runs (20 atoms, 12 k-points, spin-polarised, light settings): 20 to 29 s each on 4 vCPUs.", "PBEsol+U single point with band energies, 2 runs (20 atoms, 108 k-points, spin-polarised): 25 s (bands at 22 k-points) and 40 s (bands at 193 k-points) on 16 vCPUs (Intel Xeon).", "HSE06 DFPT permittivity and Born charges with their ground state (20 atoms, 99 k-points, further k-points of its own for the field's response, spin-polarised): 80 min on 32 vCPUs (Intel Xeon).", "Together these used 68 vCPU-hours."]}}